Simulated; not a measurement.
{"formula": "FeClF6", "space_group": "P2_1", "property": "refractive index and optical absorption", "method": {"name": "r²SCAN+U+rVV10 by independent particles, moved to HSE06's gap, without excitons, local fields, phonons or spin–orbit coupling", "program": "dft", "known_error": "We have no test on magnets, and in our tests on 54 other crystals with direct gaps over 1.2 eV, it missed the refractive index measured below the gap by 3% on average."}, "notes": ["In a magnet one shift for all transitions is crude, and those within an ion's own shell, which colour many such crystals, are missing. Local fields would lower the index and the absorption most for light polarised perpendicular to its layers. In our tests on four layered semiconductors, that index less the one within the layers was 0.2 to 0.6 too high, so a large birefringence may be half the real one, and a small one many times too small or of the wrong sign.", "The onsets share the error of HSE06's gap. In our tests on 44 magnetic insulators of 3d metals, HSE06 missed the measured gap, mostly an edge of absorption, by 0.7 eV on average, and was usually too wide.", "Coordinates of k are in the reciprocal axes of the conventional cell.", "The remaining notes are on the crystal's structure and ground state.", "In our tests on five chlorides and bromides, the gap in r²SCAN with a U was up to 1.5 eV too narrow. We have tested no fluoride, whose gap may be several eV too narrow.", "r²SCAN+U+rVV10 can choose the wrong magnetic order, or give one to a crystal that really has none."], "caution": "The crystal's structure or ground state is in some doubt; see the notes after the results.", "structure": {"cell": {"a": 4.764, "b": 4.624, "c": 10.783, "beta": 106.25}, "sites": [["Fe", "2a", 0.208, 0, 0.4314], ["Cl", "2a", -0.0628, 0.4432, 0.1747], ["F", "2a", -0.0601, 0.7844, 0.2964], ["F", "2a", -0.0745, 0.1753, 0.0727], ["F", "2a", 0.1022, 0.7638, 0.56], ["F", "2a", 0.3466, 0.101, 0.9251], ["F", "2a", 0.2861, 0.2368, 0.2961], ["F", "2a", 0.475, 0.2375, 0.5607]], "relaxed_in": "r²SCAN+U+rVV10 (U = 2.5 eV on Fe)", "starting_structure": "a guess, made by putting other elements into another crystal's structure, and relaxing or resizing it with learned potentials"}, "values": {"refractive_index_at_long_wavelengths": 1.63, "electronic_permittivity": 2.65, "refractive_index_at_589_nm": 1.66, "refractive_index_at_589_nm_by_polarisation": {"at 29° from a": 1.53, "along b": 1.71, "at 45° from c": 1.73}, "birefringence_at_long_wavelengths": 0.192, "birefringence_at_589_nm": 0.205, "abbe_number": 31, "onset_of_direct_absorption_at_1_per_μm_eV": 5.11, "onset_above_band_gap_eV": 0.05, "onset_of_direct_absorption_at_10_per_μm_eV": 5.79, "direct_absorption_at_589_nm_per_μm": 0, "efficiency_of_an_ideal_solar_cell_0.5_μm_thick_by_direct_absorption_percent": 0.0}, "ground_state": {"method": "r²SCAN+U+rVV10", "program": "dft", "energy_above_hull_meV_per_atom": 30, "magnetic_order": "antiferromagnetic"}, "notes_on_the_results": {"notes": ["Every transition is moved up by 1.48 eV, which makes the least direct gap 5.08 eV, as in HSE06. The band gap in HSE06 is 5.05 eV, and without phonons nothing is absorbed between the two.", "The transition across r²SCAN+U+rVV10's least direct gap, at the zone-boundary point k = (0.5, 0, −0.5), is forbidden or nearly so: its Kane energy 2|p|²/m is under 0.01 eV. The first transition at that point whose mean Kane energy is 1 eV or more lies 2.15 eV higher.", "The polarisations' onsets lie close together: their spread, from where one reaches 1 per μm to where all do, is 0.07 eV.", "Up to 12 eV, the mean ε₂, smoothed by 0.1 eV, has peaks of 4.4 at 7.0 eV and 2.0 at 9.1 eV.", "The remaining notes are on the crystal's structure and ground state.", "The crystal's relaxation moved far from the starting structure."]}, "run_times": {"this_property": ["HSE06 single point with band energies (16 atoms, 24 k-points, bands at 5 k-points, spin-polarised): 49 s on 16 vCPUs (Intel Xeon).", "r²SCAN+U+rVV10 single point with independent-particle optics (16 atoms, 168 k-points, 84-point k-mesh for the optics, 124 bands, k·p interpolation between the k-points, spin-polarised): 72 s on 16 vCPUs (Intel Xeon).", "r²SCAN+U+rVV10 single point with independent-particle optics (16 atoms, 168 k-points, 1 k-point for the optics, 39 empty bands, spin-polarised): 70 s on 16 vCPUs (AMD EPYC).", "Together these used 51 vCPU-minutes."]}}